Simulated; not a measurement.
{"formula": "RbMnI3", "space_group": "P-1", "property": "effective masses", "method": {"name": "r²SCAN+U+rVV10 without spin–orbit coupling or phonons, as the bare bands' conductivity masses, averaged over each edge's carriers at 300 K", "program": "The DFT code and BoltzTraP2 26.3.1"}, "notes": ["A carrier's mass is the harmonic mean over directions.", "The distance to the next band is the least at one k-point, among the states within 0.1 eV of the edge.", "Spin–orbit coupling on its heavy atoms can change the masses markedly.", "The moments are held in their order, which a real crystal may have lost at 300 K. Another order, even of nearly the same energy, can halve or double a heavy mass.", "These masses can depend strongly on the U, and with the same U two codes differed by a quarter in one of our tests. Real carriers in such a crystal may hop as small polarons, which are left out.", "The remaining notes are on the crystal's structure and ground state.", "In our tests on five chlorides and bromides, the gap in r²SCAN with a U was up to 1.5 eV too narrow.", "With spin–orbit coupling a gap in r²SCAN+U+rVV10 is usually too narrow, so it needn't be nearer the real one than the gap without.", "r²SCAN+U+rVV10 can choose the wrong magnetic order, or give one to a crystal that really has none."], "caution": "Some of these results are doubtful; see the notes after them.", "structure": {"cell": {"a": 7.409, "b": 7.565, "c": 8.497, "alpha": 78.05, "beta": 87.29, "gamma": 69.56}, "sites": [["Rb", "2i", 0.2157, 0.4974, 0.2579], ["Mn", "2i", 0.366, 0.1661, 0.834], ["I", "2i", 0.1892, 0.1189, 0.5899], ["I", "2i", 0.242, 0.0157, 0.1271], ["I", "2i", 0.273, 0.5479, 0.8126]], "relaxed_in": "r²SCAN+U+rVV10 (U = 1.7 eV on Mn)", "starting_structure": "a calculated one from the Alexandria database"}, "values": {"electron_mass_mₑ": 20, "electron_masses_by_direction_mₑ": {"at 20° from the normal to the ab plane": 16, "at 23° from the normal to the bc plane": 20, "at 6° from b": 29}, "electron_density_of_states_mass_mₑ": 8.6, "effective_density_of_conduction_states_at_300_K_per_cm3": 6.4e+20, "distance_to_the_next_conduction_band_of_its_spin_eV": 0.0, "hole_mass_mₑ": 6.6, "hole_masses_by_direction_mₑ": {"at 10° from [111]": 2.6, "at 17° from the normal to the bc plane": 22, "at 4° from [01−1]": 32}, "hole_density_of_states_mass_mₑ": 5.9, "effective_density_of_valence_states_at_300_K_per_cm3": 3.6e+20, "distance_to_the_next_valence_band_of_its_spin_eV": 0.01}, "ground_state": {"method": "r²SCAN+U+rVV10", "program": "dft", "energy_above_hull_meV_per_atom": 43, "magnetic_order": "antiferromagnetic"}, "notes_on_the_results": {"notes": ["The magnetic cell is twice as large as the crystal's primitive cell. That folds the bands, so the next band can be the same one, brought from another wavevector.", "The remaining notes are on the crystal's structure and ground state.", "The crystal's relaxation moved far from the starting structure.", "Another structure of this formula, one built by analogy in space group C2/m, lies 36 meV per atom below the crystal.", "The ground state's band edges weren't searched for again with spin–orbit coupling, so its gap with that may be too wide."], "on_the_method": {"known_error": "We have no test on magnets or on bands as narrow as its electrons' and holes', whose masses depend strongly on the functional and the U, and whose real carriers often hop as small polarons."}}, "run_times": {"this_property": ["r²SCAN+U+rVV10 single point with band energies, 5 runs (20 atoms, 60 k-points, spin-polarised): from 2.3 min (bands at 37 k-points) to 8.6 min (bands at 320 k-points) on 16 vCPUs (Intel Xeon), summing to 30 min.", "BoltzTraP2, band interpolation and Boltzmann transport (20 atoms, 38 bands, 356 irreducible k-points): 10 s on 4 vCPUs (Intel Xeon).", "Together these used 8.0 vCPU-hours."]}}